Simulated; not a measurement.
{"series": "Loss of X from TeX2 as a radical, in the gas", "what_changes": "the ligand X", "about": "These values are gathered from the members' own records, and the series may have further members that aren't given here. A pair of members is compared in the methods that have both. The methods disagree on it if two put it in opposite orders, each by more than any stated margin, and it's otherwise too close to tell if one is within that margin. Signs are counted likewise. A percentage is null where the mean size is within the margin. Agreement between methods doesn't show that they're right.", "quantities": [{"quantity": "the reaction's enthalpy at 298 K, in kJ/mol", "methods_and_checks": ["Single points, in Gaussian bases, on PBE0-D3(BJ) structures, with shared vibrational and spin–orbit terms. CCSD(T) is in a triple-zeta basis, with MP2's correction to quadruple zeta. A member may never have been made. The check that follows covers only the members that are marked as within it. On 36 measured main-group bond enthalpies (nearly all to H, halogens or alkyls, and none of them to Ga or In), ωB97M-V is off by a mean of 10 kJ/mol (3.1%), and passes the marks that were set beforehand."], "members": [{"member": "TeMe2 (X = Me)", "note": "It's within the check. TeMe has a degenerate ground state, whose spin–orbit lowering (about 22 kJ/mol to first order) is treated only roughly, and may be missed in part or wholly. Every method shares that error.", "ωB97M-V": 216.7, "PBE0-D3(BJ)": 217.6, "r²SCAN-D4": 200.7, "ωB97M(2)": 225.2, "CCSD(T)": 219.6}, {"member": "TeEt2 (X = Et)", "note": "It's within the check.", "ωB97M-V": 210.4, "PBE0-D3(BJ)": 209.5, "r²SCAN-D4": 192.7, "ωB97M(2)": 221.5, "CCSD(T)": 218.5}, {"member": "Te(nPr)2 (X = nPr, propyl)", "note": "It's within the check.", "ωB97M-V": 213.5, "PBE0-D3(BJ)": 211.8, "r²SCAN-D4": 195.7, "ωB97M(2)": 225.4, "CCSD(T)": 222.4}, {"member": "Te(iPr)2 (X = iPr, isopropyl)", "note": "It's within the check.", "ωB97M-V": 202.5, "PBE0-D3(BJ)": 198.7, "r²SCAN-D4": 182.7, "ωB97M(2)": 216.0, "CCSD(T)": 214.3}, {"member": "Te(iBu)2 (X = iBu, isobutyl)", "note": "It's within the check.", "ωB97M-V": 216.1, "PBE0-D3(BJ)": 214.8, "r²SCAN-D4": 197.5, "ωB97M(2)": 227.1, "CCSD(T)": 224.2}, {"member": "Te(tBu)2 (X = tBu, tert-butyl)", "note": "It's within the check. Te(tBu) has a degenerate ground state, whose spin–orbit lowering (about 22 kJ/mol to first order) is treated only roughly, and may be missed in part or wholly. Every method shares that error.", "ωB97M-V": 187.0, "PBE0-D3(BJ)": 179.8, "r²SCAN-D4": 164.0, "ωB97M(2)": 201.9, "CCSD(T)": 201.4}, {"member": "Te(CF3)2 (X = CF3, trifluoromethyl)", "note": "It's within the check. Te(CF3) has a degenerate ground state, whose spin–orbit lowering (about 23 kJ/mol to first order) is treated only roughly, and may be missed in part or wholly. Every method shares that error.", "ωB97M-V": 211.1, "PBE0-D3(BJ)": 200.4, "r²SCAN-D4": 196.7, "ωB97M(2)": 214.5, "CCSD(T)": 210.6}, {"member": "Te(vinyl)2 (X = vinyl, vinyl)", "ωB97M-V": 252.6, "PBE0-D3(BJ)": 254.2, "r²SCAN-D4": 239.0, "ωB97M(2)": 262.9, "CCSD(T)": 258.6}, {"member": "TePh2 (X = Ph)", "ωB97M-V": 262.6, "PBE0-D3(BJ)": 260.3, "r²SCAN-D4": 243.0, "ωB97M(2)": 274.5, "CCSD(T)": 269.4}, {"member": "Te(SiH3)2 (X = SiH3, silyl)", "note": "It's within the check. Te(SiH3) has a degenerate ground state, whose spin–orbit lowering (about 21 kJ/mol to first order) is treated only roughly, and may be missed in part or wholly. Every method shares that error.", "ωB97M-V": 261.9, "PBE0-D3(BJ)": 261.6, "r²SCAN-D4": 249.5, "ωB97M(2)": 269.1, "CCSD(T)": 263.6}, {"member": "Te(SiMe3)2 (X = SiMe3, trimethylsilyl)", "note": "It's within the check. Te(SiMe3) has a degenerate ground state, whose spin–orbit lowering (about 21 kJ/mol to first order) is treated only roughly, and may be missed in part or wholly. Every method shares that error.", "ωB97M-V": 289.1, "PBE0-D3(BJ)": 283.9, "r²SCAN-D4": 271.1, "ωB97M(2)": 295.4, "CCSD(T)": 291.4}, {"member": "TeF2 (X = F)", "note": "It's within the check. TeF has a degenerate ground state, whose spin–orbit lowering (about 22 kJ/mol to first order) is treated only roughly, and may be missed in part or wholly. Every method shares that error.", "ωB97M-V": 356.1, "PBE0-D3(BJ)": 349.3, "r²SCAN-D4": 359.5, "ωB97M(2)": 358.3, "CCSD(T)": 352.2}, {"member": "TeCl2 (X = Cl)", "note": "It's within the check. TeCl has a degenerate ground state, whose spin–orbit lowering (about 22 kJ/mol to first order) is treated only roughly, and may be missed in part or wholly. Every method shares that error.", "ωB97M-V": 246.8, "PBE0-D3(BJ)": 252.2, "r²SCAN-D4": 251.8, "ωB97M(2)": 247.4, "CCSD(T)": 240.7}, {"member": "TeBr2 (X = Br)", "note": "It's within the check. TeBr has a degenerate ground state, whose spin–orbit lowering (about 23 kJ/mol to first order) is treated only roughly, and may be missed in part or wholly. Every method shares that error.", "ωB97M-V": 187.7, "PBE0-D3(BJ)": 204.4, "r²SCAN-D4": 203.7, "ωB97M(2)": 199.8, "CCSD(T)": 195.4}, {"member": "TeI2 (X = I)", "note": "It's within the check. TeI has a degenerate ground state, whose spin–orbit lowering (about 25 kJ/mol to first order) is treated only roughly, and may be missed in part or wholly. Every method shares that error.", "ωB97M-V": 133.5, "PBE0-D3(BJ)": 153.5, "r²SCAN-D4": 147.0, "ωB97M(2)": 149.2, "CCSD(T)": 145.5}, {"member": "Te(NCO)2 (X = NCO, isocyanato)", "ωB97M-V": 240.3, "PBE0-D3(BJ)": 244.4, "r²SCAN-D4": 235.2, "ωB97M(2)": 251.8, "CCSD(T)": 244.0}, {"member": "Te(NH2)2 (X = NH2, amido)", "ωB97M-V": 229.8, "PBE0-D3(BJ)": 226.3, "r²SCAN-D4": 215.4, "ωB97M(2)": 237.5, "CCSD(T)": 230.8}, {"member": "Te(NHMe)2 (X = NHMe, methylamido)", "ωB97M-V": 200.1, "PBE0-D3(BJ)": 193.7, "r²SCAN-D4": 179.9, "ωB97M(2)": 210.1, "CCSD(T)": 207.3}, {"member": "Te(NHtBu)2 (X = NHtBu, tert-butylamido)", "ωB97M-V": 205.6, "PBE0-D3(BJ)": 198.6, "r²SCAN-D4": 184.2, "ωB97M(2)": 214.6, "CCSD(T)": 211.7}, {"member": "Te(NMe2)2 (X = NMe2, dimethylamido)", "ωB97M-V": 173.5, "PBE0-D3(BJ)": 164.7, "r²SCAN-D4": 148.8, "ωB97M(2)": 184.9, "CCSD(T)": 184.4}, {"member": "Te(NEtMe)2 (X = NEtMe, ethylmethylamido)", "ωB97M-V": 169.9, "PBE0-D3(BJ)": 162.8, "r²SCAN-D4": 145.8, "ωB97M(2)": 180.7, "CCSD(T)": 180.7}, {"member": "Te(NEt2)2 (X = NEt2, diethylamido)", "ωB97M-V": 165.1, "PBE0-D3(BJ)": 156.3, "r²SCAN-D4": 139.6, "ωB97M(2)": 175.0, "CCSD(T)": 176.7}, {"member": "Te(NiPr2)2 (X = NiPr2, diisopropylamido)", "ωB97M-V": 163.0, "PBE0-D3(BJ)": 152.5, "r²SCAN-D4": 132.9, "ωB97M(2)": 169.0, "CCSD(T)": 167.1}, {"member": "Te(hmds)2 (X = hmds, bis(trimethylsilyl)amido)", "ωB97M-V": 241.5, "PBE0-D3(BJ)": 234.9, "r²SCAN-D4": 212.5, "ωB97M(2)": 248.1}, {"member": "Te(OH)2 (X = OH, hydroxo)", "ωB97M-V": 281.6, "PBE0-D3(BJ)": 277.4, "r²SCAN-D4": 277.8, "ωB97M(2)": 289.8, "CCSD(T)": 283.4}, {"member": "Te(OMe)2 (X = OMe, methoxo)", "ωB97M-V": 226.3, "PBE0-D3(BJ)": 217.6, "r²SCAN-D4": 214.0, "ωB97M(2)": 239.1, "CCSD(T)": 238.4}, {"member": "Te(OEt)2 (X = OEt, ethoxo)", "ωB97M-V": 229.5, "PBE0-D3(BJ)": 220.5, "r²SCAN-D4": 216.3, "ωB97M(2)": 242.9, "CCSD(T)": 243.4}, {"member": "Te(OiPr)2 (X = OiPr, isopropoxo)", "ωB97M-V": 239.7, "PBE0-D3(BJ)": 230.4, "r²SCAN-D4": 226.0, "ωB97M(2)": 252.2, "CCSD(T)": 251.5}, {"member": "Te(OtBu)2 (X = OtBu, tert-butoxo)", "ωB97M-V": 239.1, "PBE0-D3(BJ)": 229.8, "r²SCAN-D4": 225.5, "ωB97M(2)": 251.1, "CCSD(T)": 250.6}, {"member": "Te(OSiMe3)2 (X = OSiMe3, trimethylsiloxo)", "ωB97M-V": 291.3, "PBE0-D3(BJ)": 283.9, "r²SCAN-D4": 276.6, "ωB97M(2)": 302.1, "CCSD(T)": 301.4}, {"member": "Te(SH)2 (X = SH, sulfanyl)", "ωB97M-V": 214.7, "PBE0-D3(BJ)": 221.0, "r²SCAN-D4": 214.1, "ωB97M(2)": 218.9, "CCSD(T)": 213.0}, {"member": "Te(SMe)2 (X = SMe, methanethiolato)", "ωB97M-V": 204.1, "PBE0-D3(BJ)": 207.8, "r²SCAN-D4": 199.4, "ωB97M(2)": 210.4, "CCSD(T)": 206.6}], "agreement": {"margin": 4.0, "all methods": {"on_each_member's_sign": {"agree": 32, "disagree": 0}, "on_each_pair's_order": {"agree": 414, "disagree": 32, "too_close_to_tell": 50}}, "PBE0-D3(BJ) against ωB97M-V": {"on_each_member's_sign": {"agree": 32, "disagree": 0}, "on_each_pair's_order": {"agree": 448, "disagree": 4, "too_close_to_tell": 44}, "mean_difference": -2.75, "mean_absolute_difference_as_percent_of_the_mean_size": 2.9, "mean_absolute_difference_in_changes_between_members_as_percent_of_their_mean_size": 15.6}, "r²SCAN-D4 against ωB97M-V": {"on_each_member's_sign": {"agree": 32, "disagree": 0}, "on_each_pair's_order": {"agree": 433, "disagree": 14, "too_close_to_tell": 49}, "mean_difference": -13.3, "mean_absolute_difference_as_percent_of_the_mean_size": 7.0, "mean_absolute_difference_in_changes_between_members_as_percent_of_their_mean_size": 24.9}, "ωB97M(2) against ωB97M-V": {"on_each_member's_sign": {"agree": 32, "disagree": 0}, "on_each_pair's_order": {"agree": 458, "disagree": 2, "too_close_to_tell": 36}, "mean_difference": 9.49, "mean_absolute_difference_as_percent_of_the_mean_size": 4.2, "mean_absolute_difference_in_changes_between_members_as_percent_of_their_mean_size": 8.4}, "CCSD(T) against ωB97M-V": {"on_each_member's_sign": {"agree": 31, "disagree": 0}, "on_each_pair's_order": {"agree": 424, "disagree": 3, "too_close_to_tell": 38}, "mean_difference": 6.37, "mean_absolute_difference_as_percent_of_the_mean_size": 3.2, "mean_absolute_difference_in_changes_between_members_as_percent_of_their_mean_size": 12.4}}}, {"quantity": "the length of the bond that breaks, in Å", "methods_and_checks": ["Relaxed in PBE0-D3(BJ), in the DFT code. On 33 measured gas-phase bond lengths, PBE0-D3(BJ) is off by a mean of 0.009 Å (0.5%), and passes the marks that were set beforehand."], "members": [{"member": "TeMe2 (X = Me)", "PBE0-D3(BJ)": 2.136}, {"member": "TeEt2 (X = Et)", "PBE0-D3(BJ)": 2.15}, {"member": "Te(nPr)2 (X = nPr, propyl)", "PBE0-D3(BJ)": 2.148}, {"member": "Te(iPr)2 (X = iPr, isopropyl)", "PBE0-D3(BJ)": 2.166}, {"member": "Te(iBu)2 (X = iBu, isobutyl)", "PBE0-D3(BJ)": 2.157}, {"member": "Te(tBu)2 (X = tBu, tert-butyl)", "PBE0-D3(BJ)": 2.193}, {"member": "Te(CF3)2 (X = CF3, trifluoromethyl)", "PBE0-D3(BJ)": 2.179}, {"member": "Te(vinyl)2 (X = vinyl, vinyl)", "PBE0-D3(BJ)": 2.09}, {"member": "TePh2 (X = Ph)", "PBE0-D3(BJ)": 2.108}, {"member": "Te(SiH3)2 (X = SiH3, silyl)", "PBE0-D3(BJ)": 2.493}, {"member": "Te(SiMe3)2 (X = SiMe3, trimethylsilyl)", "PBE0-D3(BJ)": 2.511}, {"member": "TeF2 (X = F)", "PBE0-D3(BJ)": 1.888}, {"member": "TeCl2 (X = Cl)", "PBE0-D3(BJ)": 2.319}, {"member": "TeBr2 (X = Br)", "PBE0-D3(BJ)": 2.474}, {"member": "TeI2 (X = I)", "PBE0-D3(BJ)": 2.681}, {"member": "Te(NCO)2 (X = NCO, isocyanato)", "PBE0-D3(BJ)": 2.009}, {"member": "Te(NH2)2 (X = NH2, amido)", "PBE0-D3(BJ)": 2.007}, {"member": "Te(NHMe)2 (X = NHMe, methylamido)", "PBE0-D3(BJ)": 2.001}, {"member": "Te(NHtBu)2 (X = NHtBu, tert-butylamido)", "PBE0-D3(BJ)": 2.007}, {"member": "Te(NMe2)2 (X = NMe2, dimethylamido)", "PBE0-D3(BJ)": 2.005}, {"member": "Te(NEtMe)2 (X = NEtMe, ethylmethylamido)", "PBE0-D3(BJ)": 2.003}, {"member": "Te(NEt2)2 (X = NEt2, diethylamido)", "PBE0-D3(BJ)": 2.024}, {"member": "Te(NiPr2)2 (X = NiPr2, diisopropylamido)", "PBE0-D3(BJ)": 1.999}, {"member": "Te(hmds)2 (X = hmds, bis(trimethylsilyl)amido)", "PBE0-D3(BJ)": 2.032}, {"member": "Te(OH)2 (X = OH, hydroxo)", "PBE0-D3(BJ)": 1.949}, {"member": "Te(OMe)2 (X = OMe, methoxo)", "PBE0-D3(BJ)": 1.944}, {"member": "Te(OEt)2 (X = OEt, ethoxo)", "PBE0-D3(BJ)": 1.944}, {"member": "Te(OiPr)2 (X = OiPr, isopropoxo)", "PBE0-D3(BJ)": 1.943}, {"member": "Te(OtBu)2 (X = OtBu, tert-butoxo)", "PBE0-D3(BJ)": 1.945}, {"member": "Te(OSiMe3)2 (X = OSiMe3, trimethylsiloxo)", "PBE0-D3(BJ)": 1.937}, {"member": "Te(SH)2 (X = SH, sulfanyl)", "PBE0-D3(BJ)": 2.376}, {"member": "Te(SMe)2 (X = SMe, methanethiolato)", "PBE0-D3(BJ)": 2.368}]}]}